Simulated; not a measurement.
{"formula": "K2SeBr6", "space_group": "Fm-3m", "property": "effective masses", "method": {"name": "r²SCAN+rVV10 without spin–orbit coupling or phonons, as the bare bands' conductivity masses, averaged over each edge's carriers at 300 K", "program": "The DFT code and BoltzTraP2 26.3.1", "known_error": "In our tests against HSE06 with spin–orbit coupling, r²SCAN's mean masses were 8% off for the electrons of 12 semiconductors and 13% off for the holes of nine, which were mostly too light."}, "notes": ["The distance to the next band is the least at one k-point, among the states within 0.1 eV of the edge.", "Spin–orbit coupling splits a degenerate valence top, and in our tests on nine cubic crystals made the holes' density-of-states mass 1.8 times lighter.", "The remaining notes are on the crystal's structure and ground state.", "A real form can lie above another if it is made at high pressure or temperature. DFT can also misrank two forms, as r²SCAN puts rutile above anatase, and hcp Co above bcc.", "The gap of a halide in r²SCAN+rVV10 is typically 25 to 35% too narrow, by our tests."], "caution": "Some of these results are doubtful; see the notes after them.", "values": {"electron_mass_mₑ": 0.35, "electron_density_of_states_mass_mₑ": 0.86, "effective_density_of_conduction_states_at_300_K_per_cm3": 2e+19, "conduction_bottom_at": "L", "distance_to_the_next_conduction_band_eV": 1.36, "hole_mass_mₑ": 1.4, "hole_density_of_states_mass_mₑ": 6.0, "effective_density_of_valence_states_at_300_K_per_cm3": 3.7e+20, "valence_top_at": "Γ", "distance_to_the_next_valence_band_eV": 0.0}, "structure": {"cell": {"a": 10.357}, "sites": [["K", "8c", 0.25, 0.25, 0.25], ["Se", "4a", 0, 0, 0], ["Br", "24e", 0.2482, 0, 0]], "relaxed_in": "r²SCAN+rVV10", "starting_structure": "a measured one from the Crystallography Open Database"}, "ground_state": {"method": "r²SCAN+rVV10", "program": "dft", "energy_above_hull_meV_per_atom": 8, "magnetic_order": "none"}, "notes_on_the_results": {"notes": ["Three bands meet at the valence top.", "HSE06 puts the valence top at X, so the holes' masses may differ from these.", "The remaining notes are on the crystal's structure and ground state.", "The crystal lies 8 meV per atom above another structure of this formula, one built by analogy with a form of K₂TeBr₆, in space group P2_1/c."]}, "run_times": {"this_property": ["r²SCAN+rVV10 single point with band energies (9 atoms, 4×4×4 k-mesh, bands at 16 k-points): 12 s on 4 vCPUs (AMD EPYC).", "r²SCAN+rVV10 single point with band energies, 5 runs (9 atoms, 4×4×4 k-mesh): from 6 s (bands at 84 k-points) to 24 s (bands at 320 k-points) on 16 vCPUs (AMD EPYC), summing to 57 s.", "BoltzTraP2, band interpolation and Boltzmann transport (9 atoms, 5 bands, 399 irreducible k-points): 11 s on 4 vCPUs (AMD EPYC).", "Together these used 17 vCPU-minutes."]}}